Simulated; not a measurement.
{"formula": "La2ScPd3Ge4", "space_group": "P-4m2", "property": "optical response and colour of a metal", "method": {"name": "r²SCAN", "program": "dft", "known_error": "In our tests on 21 metals, its reflectance near 633 nm missed the measured one by 4 percentage points in the median, but by 19 to 28 in copper, TiN and AuAl₂, and in an earlier test by 38 in VN."}, "notes": ["The spectrum is that of independent particles, without local fields or spin–orbit coupling. The free electrons' damping isn't calculated, but taken as 0.1 eV. The transitions between bands are smeared by 0.1 eV, and their lifetimes, which would smooth peaks and dips, are left out.", "A reflectance is a flat surface's at normal incidence, and the colour is that of its mirror reflection in daylight. They and ε are means over polarisations. The film is free-standing and has that mean ε, and the sunlight is AM1.5G. The sphere is far smaller than the wavelength, and a value for a range is a mean over photon energy. The dip is the lowest clear local minimum from 390 to 750 nm, and its place is only rough.", "r²SCAN misplaces the f levels of La, so the transitions from or to them are unreliable.", "The lowest plasmon is taken as the first energy at which ε₁ rises through zero with an ε₂ under 2, or under 5 if that zero is sharp. The strongest peak of energy loss can lie far higher. Over 8 eV ε₁ often grazes zero, so the plasmon can be many eV wide, and another zero could have counted. Its energy hasn't been tested against measurement."], "values": {"unscreened_plasma_energy_of_free_electrons_eV": 3.47, "least_unscreened_plasma_energy_over_polarisations_eV": 1.62, "polarisation_of_plasmon_and_onset": "across c", "lowest_plasmon_eV": 13.73, "interband_onset_eV": null, "reflectance_percent": {"450 nm": 47, "550 nm": 46, "633 nm": 48, "650 nm": 49}, "permittivity_at_633_nm": {"ε1": 0.62, "ε2": 15}, "dip_in_reflectance": {"wavelength_nm": 560, "reflectance_percent": 46}, "interband_ε2": {"0.5 eV": 62, "0.75 eV": 31, "1 eV": 22, "1.25 eV": 19, "1.5 eV": 22, "2 eV": 14, "3 eV": 11, "5 eV": 8.4}, "colour_CIELAB": {"L*": 74, "a*": -1, "b*": 0, "C*": 1}, "sunlight_absorbed_by_an_opaque_piece_percent": 46, "daylight_through_a_10_nm_film_percent": 30, "width_of_hyperbolic_range_eV": 0.0, "absorption_of_a_small_sphere_in_water_um2_per_um3": {"400 to 700 nm": 18, "700 to 1350 nm": 6.7}, "mean_interband_ε2_from_800_to_2500_nm": 27}, "structure": {"cell": {"a": 4.308, "c": 11.009}, "sites": [["La", "2g", 0, 0.5, 0.2648], ["Sc", "1a", 0, 0, 0], ["Pd", "1b", 0.5, 0.5, 0], ["Pd", "2g", 0, 0.5, 0.6202], ["Ge", "1c", 0.5, 0.5, 0.5], ["Ge", "1d", 0, 0, 0.5], ["Ge", "2g", 0, 0.5, 0.8497]], "relaxed_in": "r²SCAN", "starting_structure": "a calculated one from the Alexandria database"}, "ground_state": {"method": "r²SCAN", "program": "dft", "energy_above_hull_meV_per_atom": 55, "magnetic_order": "none"}, "notes_on_the_results": {"notes": ["The free electrons' plasma energy is 3.47 eV (4.1 across c and 1.6 along c). The plasmon is given for light polarised across c, where the crystal conducts best. That polarisation's ε₁ first rises through zero at 1.96 eV, but with an ε₂ of 14 that is too damped to count as a plasmon. The lowest zero that is sharp, or has little loss, is the plasmon at 13.73 eV.", "For light polarised across c, the ε₂ of the transitions between bands is already over 1 at 0.3 eV, the lowest energy that is looked at, so no onset is given. A clear window, in which it stays under 1 just above the plasmon, is looked for only where the plasmon lies under 5 eV.", "The absorption of a small sphere of it in water has no strong, clear peak between 0.5 and 5 eV, but rises to 52 μm² per μm³ by 5 eV. The sphere's plasmon needs ε₁ near −3.5 and a small ε₂.", "From 2.45 eV to 3.77 eV, ε₁ is negative for one polarisation and positive for another, and that is the widest of several such stretches. But to count as hyperbolic it has to be larger in size than ε₂ in both, and no such range is 0.05 eV wide. Within that stretch it comes nearest at 2.65 eV, where ε is −1.9 + 13i across c and 1.9 + 13i along c."]}, "run_times": {"this_property": ["r²SCAN single point with independent-particle optics (10 atoms, 294 k-points, 147-point k-mesh for the optics, 176 bands, k·p interpolation between the k-points): 86 s on 4 vCPUs (AMD EPYC)."]}}